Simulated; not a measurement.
{"formula": "LaAlGe", "space_group": "P-6m2", "property": "orbital make-up of the electronic states", "method": {"name": "r²SCAN, with Löwdin's projections of the states", "program": "our DFT code", "known_error": "In our tests on 61 crystals, our DFT code and VASP agreed within 0.05 eV on a centre and 1 point on a share nine times in ten, but another choice of orbitals often changes a share by 10 to 60% of itself, and typically moves a centre by 0.1 eV, or by 0.3 for an early metal's d and 0.7 for a metal's p."}, "notes": ["Our DFT code projects the states on free atoms' orbitals, made orthogonal by Löwdin's method, and our own script averages over energy, so counts and shares are approximate.", "A shell's centre is the mean energy of the middle 80% of its filled states, over all its element's atoms, and its marks are the means around their 10% and 90% points. Its count includes its share of the bonds, so a formally empty shell has one too.", "Energies are from the Fermi level, and states are counted down to −12 eV, or −17 for La 5d, Al 3p, Ge 4s and Ge 4p. A shell may have gaps between its marks, so its centre is a mean and needn't be a level. Weight in a distant band can pull a mark far out, and the centre too.", "Densities of states are of both spins, and are converged to about 5%, except beside narrow peaks and in dips. Those at the Fermi level are averaged over about 0.1 eV, so beside a steep edge they take in its tail.", "The rest of the states lies in shells that aren't named, such as most elements' outer s, or in no orbital, as between the atoms. Most metals' empty p shells aren't projected on, so their neighbours' counts and shares take in part of that weight.", "The d shell of La is wide enough to take in part of the neighbours' states, so its weight in the filled states and at the Fermi level can be too high.", "The f shell of La is empty in the free atom, so its count is mixed in from other states, and its weight in the filled states and at the Fermi level depends much on the projection."], "values": {"filled_shells": {"La 5d": {"electrons_per_atom": 2.3, "centre_eV": -2.2, "lower_mark_eV": -7.1, "upper_mark_eV": -0.6}, "La 4f": {"electrons_per_atom": 0.1, "centre_eV": -1.96, "lower_mark_eV": -5.5, "upper_mark_eV": -0.3}, "Al 3p": {"electrons_per_atom": 2.0, "centre_eV": -3.56, "lower_mark_eV": -9.6, "upper_mark_eV": -1.1}, "Ge 4s": {"electrons_per_atom": 1.2, "centre_eV": -9.66, "lower_mark_eV": -10.4, "upper_mark_eV": -6.4}, "Ge 4p": {"electrons_per_atom": 3.0, "centre_eV": -3.36, "lower_mark_eV": -6.1, "upper_mark_eV": -1.8}}, "states_at_the_fermi_level_per_eV_per_atom": 0.2, "mean_states_per_eV_per_atom_in_ranges_from_the_fermi_level": {"−1.5 to 0 eV": 0.44, "−0.3 to 0 eV": 0.14, "0 to 0.3 eV": 0.31, "0 to 1.5 eV": 0.71}, "shares_at_the_fermi_level_percent": {"La 5d": 35, "Al 3p": 16, "La 4f": 13, "Ge 4p": 11, "Ge 4s": 8, "the rest": 16}, "states_at_the_fermi_level_per_eV_per_atom_of_its_element": {"La 5d": 0.22, "La 4f": 0.077, "Al 3p": 0.1, "Ge 4s": 0.05, "Ge 4p": 0.07}}, "structure": {"cell": {"a": 4.288, "c": 4.46}, "sites": [["La", "1a", 0, 0, 0], ["Al", "1d", "1/3", "2/3", 0.5], ["Ge", "1f", "2/3", "1/3", 0.5]], "relaxed_in": "r²SCAN", "starting_structure": "a calculated one from the Alexandria database"}, "ground_state": {"method": "r²SCAN", "program": "our DFT code", "energy_above_hull_meV_per_atom": 15, "magnetic_order": "none"}, "notes_on_the_results": {"notes": ["Within 1.5 eV of the Fermi level the density of states, per eV and atom and averaged over about 0.1 eV, is highest (1.19) at the upper end of that range. Within 1.5 eV of the Fermi level it is lowest (0.14) at −0.20 eV.", "The remaining notes are on the crystal's structure and ground state.", "The crystal lies 15 meV per atom above another structure of this formula, a measured one (COD 4343609) in space group I4_1md."]}, "run_times": {"this_property": ["Our DFT code, r²SCAN single point with density of states (3 atoms, 800 k-points, 4,860-point k-mesh for the density of states): 24 s on 4 vCPUs (AMD EPYC)."]}}